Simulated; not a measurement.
{"formula": "GaSbTe3", "space_group": "P2_1/m", "property": "Bader charges", "method": {"name": "r²SCAN+rVV10, with Bader's analysis of the density", "program": "our DFT code", "known_error": "In our tests on over 100 crystals, our DFT code's and VASP's mean charges of an element differed by 0.01 e in the median, and by about 0.3 e at most, in perchlorates, where our DFT code's match a calculation with all the electrons."}, "notes": ["Sites are numbered by element in the order of the structure's list, and are given only where an element's atoms differ by 0.05 e or more.", "A Bader charge is not an oxidation state: in a salt it's usually smaller, and in an alloy it also counts how the atoms share the space.", "Our own script averages the atoms' charges, and gives any maximum of the density on a bond between two like atoms of a non-metal or metalloid to those atoms.", "The values leave out spin–orbit coupling.", "The remaining notes are on the crystal's structure and ground state.", "Without spin–orbit coupling, a narrow gap in r²SCAN+rVV10 of a compound of Sb, Te, Hg or Tl can be too wide as well as too narrow."], "structure": {"cell": {"a": 6.896, "b": 4.231, "c": 11.515, "beta": 98.62}, "sites": [["Ga", "2e", 0.0194, 0.25, 0.2578], ["Sb", "2e", 0.4421, 0.25, 0.8255], ["Te", "2e", 0.1213, 0.25, 0.6342], ["Te", "2e", 0.3933, 0.25, 0.3248], ["Te", "2e", 0.7932, 0.25, 0.0538]], "relaxed_in": "r²SCAN+rVV10", "starting_structure": "a calculated one from the Alexandria database"}, "values": {"mean_charges_e": {"Ga": 0.67, "Sb": 0.64, "Te": -0.44}, "charges_of_unlike_sites_e": {"Te1": -0.41, "Te2": -0.43, "Te3": -0.48}, "mean_basin_volumes_Å3": {"Ga": 18.4, "Sb": 26.1, "Te": 40.6}}, "ground_state": {"method": "r²SCAN+rVV10", "program": "our DFT code", "energy_above_hull_meV_per_atom": 45, "magnetic_order": "none"}, "run_times": {"this_property": ["Our DFT code, r²SCAN+rVV10 single point with Bader charges (10 atoms, 126 k-points): 11 s on 16 vCPUs (AMD EPYC)."]}}